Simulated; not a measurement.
{"formula": "Pb2ZrTiO6", "space_group": "R3m", "property": "a dopant's or impurity's charge states, levels and formation energy", "of": {"defect": "Ta on Zr's site"}, "series": ["Guests on Zr's site in Pb2ZrTiO6 (R3m)", "Ta on Zr's site in different crystals"], "results": {"r²SCAN": {"method": {"name": "r²SCAN supercell at one k-point, searched from several starting structures in PBEsol, corrected for its size, and set against HSE06's band edges, with the energies of the states that are stable or nearly so from a larger supercell of 130 atoms", "program": "VASP 6.6.1 for the supercells and the alignment of the band edges, and our DFT code for the host's permittivities, gap in HSE06 and competing phases, with our own scripts for the search, the relaxations and the size correction", "known_error": "As it's run here, against 33 measured levels of 4d and 5d metals on a site (21 in Si or Ge), this method was 0.18 eV off on average, or 14% of the gap (35% at worst), and mostly too high, where guessing mid-gap is 26% off. Any that it didn't find in the gap (5) count as at its edge. That passed our mark. As it's run here, 16 levels of single donors were 0.12 eV from measured ones on average, or 39% of their mean depth. It gave no value for 4 more, which may be the harder ones. The tests of the method as it's run here weren't blind: the calculation, and our rules for which values count, were refined after results on those cases had been seen, though nothing was fitted to them. With earlier builds and no larger supercell, a blind test missed our pass mark on 20 donors, whose depths were 0.15 eV from measured ones on average (75% of the mean depth). Formation energies were checked only for 8 interstitial 3d metals in Si, and were 0.43 eV (16%) from measured ones on average, and mostly too low.", "formation_energies": "They are VASP's, all lowered by 0.11 eV, which is our DFT code's difference from it on single points at a charge of +1, each with its own elements. That is because VASP's PAW files here are lighter."}, "values": {"host_band_gap_in_HSE06_eV": 3.88, "stable_charges": [1], "further_charges_may_be_stable": true, "transition_levels": [], "formation_energy_with_fermi_level_in_mid_gap_eV": -0.36, "growth_for_these_energies": {"favours_the_defect": "most", "chemical_potentials_from_elements_at_0_K_eV": {"Ta": -5.25, "Zr": -6.26}, "in_equilibrium_with": ["the phases into which the crystal would decompose, in its place", "elemental Pb", "solid PbO from the Materials Project", "solid Pb₄Zr₂Ta₂O₁₃ (structure by analogy)", "solid ZrO₂ from the Materials Project"]}}, "bader_charges": {"method": "Bader's partition of r²SCAN's density in our DFT code, on VASP's structures and spins, in units of e. They are usually much smaller than formal charges.", "by_the_cell's_charge": {"+1": {"guest": 2.98, "atom_that_it_replaces": 2.64, "nearest_neighbours": [{"element": "O", "count": 6, "mean_charge": -1.28, "in_the_perfect_crystal": -1.3}]}}}, "second_code": {"method": "Our DFT code repeated the stable states in r²SCAN as single points on VASP's structures and spins, with its own PAW files and its own energies of the elements. It then searched each for a lower electronic state, with the spin free and the atoms held. The structures, the band edges, any change in a larger supercell and any hydrogen-like estimate are taken from the first calculation, so those aren't checked. For a localised carrier only the closed shell at its structure was repeated, since its energy is taken from that.", "formation_energy_from_the_elements_in_mid_gap": {"VASP_eV": 0.75, "dft_eV": 0.64, "difference_as_percent": -14.7}, "search_by_charge": {"+1": "It found no state more than 0.05 eV lower."}}}, "HSE06": {"method": {"name": "HSE06 supercell at one k-point, with the atoms relaxed from where r²SCAN left them after a search in PBEsol, and corrected for its size, with r²SCAN's changes of energy in a larger supercell of 130 atoms", "program": "Our DFT code, after the semilocal runs in VASP 6.6.1, with our own scripts for the search, the relaxations and the size correction", "known_error": "As it's run here, against 33 measured levels of 4d and 5d metals on a site (21 in Si or Ge), this method was 0.12 eV off on average, or 10% of the gap (32% at worst), and mostly too high, where guessing mid-gap is 26% off. Any that it didn't find in the gap (6) count as at its edge. That passed our mark. As it's run here, 19 levels of single donors were 0.10 eV from measured ones on average, or 32% of their mean depth. It gave no value for 1 more, which may be the harder ones. The tests of the method as it's run here weren't blind: the calculation, and our rules for which values count, were refined after results on those cases had been seen, though nothing was fitted to them. With an earlier build of VASP, no larger supercell and the atoms held, a blind test missed our pass mark on 20 donors, whose depths were 0.13 eV from measured ones on average (59% of the mean depth)."}, "values": {"host_band_gap_eV": 3.92, "stable_charges": null, "transition_levels": [{"charges": "+1/0", "above_valence_band_eV": null, "below_conduction_band_eV": null}]}}, "DD-RSH-CAM": {"method": {"name": "DD-RSH-CAM supercell at one k-point, with the atoms relaxed from where r²SCAN left them after a search in PBEsol, and corrected for its size, with r²SCAN's changes of energy in a larger supercell of 130 atoms", "program": "Our DFT code, after the semilocal runs in VASP 6.6.1, with our own scripts for the search, the relaxations and the size correction", "known_error": "As it's run here, against 31 measured levels of 4d and 5d metals on a site (21 in Si or Ge), this method was 0.17 eV off on average, or 13% of the gap (32% at worst), and mostly too high, where guessing mid-gap is 25% off. Any that it didn't find in the gap (6) count as at its edge. That passed our mark. It gave no value for 2 more. As it's run here, 20 levels of single donors were 0.15 eV from measured ones on average, or 50% of their mean depth, and mostly too deep. The tests of the method as it's run here weren't blind: the calculation, and our rules for which values count, were refined after results on those cases had been seen, though nothing was fitted to them. With an earlier build of VASP, no larger supercell and the atoms held, a blind test missed our pass mark on 17 donors, whose depths were 0.19 eV from measured ones on average (79% of the mean depth)."}, "values": {"host_band_gap_eV": 4.42, "stable_charges": null, "transition_levels": [{"charges": "+1/0", "above_valence_band_eV": null, "below_conduction_band_eV": null}]}}}, "formation_energy_from_the_elements_in_mid_gap": {"about": "The guest comes from its element at 0 K, and any atom that it replaces returns to its own, so no compound limits their chemical potentials. The Fermi level is in the middle of HSE06's gap, and each method has its own lowest charge there. The elements have r²SCAN's structures and magnetic orders in each method, but for weak moments and moves worth under 0.05 eV, and any change that r²SCAN found in a larger supercell is added in each. Unless it's noted otherwise, the r²SCAN and rev-vdW-DF2 values are VASP's, shifted by our DFT code's difference from it on single points in r²SCAN. The HSE06 value comes from the same code and supercells as its levels, with no dispersion forces. The rev-vdW-DF2 value comes from single points in VASP on r²SCAN's structures and spins, at each charge within 0.5 eV of the lowest in r²SCAN. HSE06's and rev-vdW-DF2's formation energies haven't been checked against measurements. HSE06's value rests on elemental Ta and Zr, and a hybrid is poorly suited to a metal with partly filled d bands.", "r²SCAN": {"program": "VASP, shifted towards our DFT code", "charge": 1, "energy_eV": 0.64}, "HSE06": {"program": "our DFT code", "charge": 1, "energy_eV": 0.69, "by_charge_with_fermi_level_at_valence_band_top_eV": {"+1": -1.26}}, "rev-vdW-DF2": {"program": "VASP, shifted towards our DFT code", "charge": 1, "energy_eV": 0.68}, "agreement": {"on_the_sign": "they agree", "spread_eV": 0.05, "spread_as_percent_of_the_mean_size": 7}}, "explaining_quantities": {"about": "These are for the first supercell, and the charges that came out stable, except those whose energy is only an estimate. Each functional relaxes from the last one's structure, and stops once it's predicted to gain under 8 meV more (16 in r²SCAN, after its first step), so distances may be a few hundredths of an Å off its own minimum, or still the last one's. One k-point can split bonds that should be equal, by as much as 6% for a soft centre in a narrow gap, and so a splitting of that size doesn't show a real distortion. A guest's move off its site may be false too. Orbitals are Kohn–Sham ones at the supercell's one k-point, which misses the band edges, and count from that functional's own valence-band top with no correction for the cell's charge, so they aren't transition levels. The nearest atoms needn't all be bonded.", "host_band_edges_on_r²SCAN's_structure_with_the_mean_potentials_aligned": {"r²SCAN": {"valence_band_top_eV": 0.0, "conduction_band_bottom_eV": 2.99}, "HSE06": {"valence_band_top_eV": -0.43, "conduction_band_bottom_eV": 3.45}}, "host_static_permittivity_in_r²SCAN_principal_values": [30.0, 177.4, 177.4], "r²SCAN": {"moments_and_shares": "within VASP's atomic spheres", "nearest_atoms_of_the_replaced_atom_Å": {"O": [2.02, 2.02, 2.02, 2.19, 2.19, 2.2]}, "by_charge": {"+1": {"no_atom_moved_in_this_functional": true, "nearest_atoms_Å": {"O": [1.91, 1.92, 1.92, 2.12, 2.12, 2.14]}, "guest_off_its_site_Å": 0.03, "largest_move_of_a_host_atom_Å": 0.13, "the_cell's_moment_μB": 0, "highest_filled_orbital": {"eV": -0.26, "percent_on_the_guest": 0}, "lowest_empty_orbital": {"eV": 3.05, "percent_on_the_guest": 3}}, "0": {"is_settled": false, "nearest_atoms_Å": {"O": [1.89, 1.95, 1.95, 2.01, 2.1, 2.17]}, "guest_off_its_site_Å": 0.04, "largest_move_of_a_host_atom_Å": 0.18, "percent_of_the_trapped_carrier_on_the_guest": 2}}}, "HSE06": {"moments_and_shares": "Hirshfeld's and Voronoi's, in our DFT code", "nearest_atoms_of_the_replaced_atom_Å": {"O": [2.0, 2.01, 2.01, 2.21, 2.21, 2.22]}, "by_charge": {"+1": {"is_settled": false, "nearest_atoms_Å": {"O": [1.89, 1.9, 1.9, 2.13, 2.13, 2.15]}, "guest_off_its_site_Å": 0.05, "largest_move_of_a_host_atom_Å": 0.14, "the_cell's_moment_μB": 0, "highest_filled_orbital": {"eV": -0.25, "percent_on_the_guest": 0}, "lowest_empty_orbital": {"eV": 4.05, "percent_on_the_guest": 2}}, "0": {"is_settled": false, "nearest_atoms_Å": {"O": [1.87, 1.93, 1.94, 2.01, 2.13, 2.2]}, "guest_off_its_site_Å": 0.04, "largest_move_of_a_host_atom_Å": 0.2, "the_cell's_moment_μB": 1, "moment_on_the_guest_μB": 0.01, "highest_filled_orbital": {"eV": 2.36, "percent_on_the_guest": 1}, "lowest_empty_orbital": {"eV": 4.09, "percent_on_the_guest": 2}}}}, "DD-RSH-CAM": {"moments_and_shares": "Hirshfeld's and Voronoi's, in our DFT code", "nearest_atoms_of_the_replaced_atom_Å": {"O": [2.0, 2.0, 2.01, 2.22, 2.22, 2.23]}, "by_charge": {"+1": {"is_settled": false, "nearest_atoms_Å": {"O": [1.88, 1.89, 1.89, 2.14, 2.14, 2.16]}, "guest_off_its_site_Å": 0.05, "largest_move_of_a_host_atom_Å": 0.15, "the_cell's_moment_μB": 0, "highest_filled_orbital": {"eV": -0.24, "percent_on_the_guest": 0}, "lowest_empty_orbital": {"eV": 4.72, "percent_on_the_guest": 3}}, "0": {"is_settled": false, "nearest_atoms_Å": {"O": [1.86, 1.92, 1.94, 2.01, 2.14, 2.21]}, "guest_off_its_site_Å": 0.05, "largest_move_of_a_host_atom_Å": 0.21, "the_cell's_moment_μB": 1, "moment_on_the_guest_μB": 0.01, "highest_filled_orbital": {"eV": 1.62, "percent_on_the_guest": 0}, "lowest_empty_orbital": {"eV": 4.76, "percent_on_the_guest": 3}}}}}, "structure": {"host": {"relaxed_in": "r²SCAN", "relaxed_by": "our DFT code", "cell": {"a": 5.734, "c": 14.243}, "sites": [["Pb", "3a", 0, 0, 0], ["Pb", "3a", 0, 0, 0.4975], ["Zr", "3a", 0, 0, 0.7297], ["Ti", "3a", 0, 0, 0.2297], ["O", "9b", 0.1667, 0.8333, 0.2936], ["O", "9b", 0.1768, 0.8232, 0.7988]], "starting_structure": "a calculated one from the Materials Project"}, "defect_in_r²SCAN": {"supercell_vectors_Å": [[5.734, -6.621, -4.748], [-2.867, 8.276, -4.748], [5.734, 6.621, 4.748]], "the_16_nearest_atoms_from_the_guest_by_charge_Å": {"+1": [["O", 1.43, -0.83, 0.96], ["O", -0.01, 1.66, 0.95], ["O", -1.44, -0.82, 0.96], ["O", -0.01, -1.6, -1.4], ["O", 1.39, 0.81, -1.38], ["O", -1.41, 0.82, -1.39], ["Pb", 0.01, 0.03, -3.32], ["Pb", -2.87, -1.65, -0.91], ["Pb", 2.88, -1.64, -0.91], ["Pb", -0.01, 3.31, -0.91], ["Pb", -0.02, -3.32, 1.45], ["Pb", -2.87, 1.69, 1.44], ["Pb", 2.9, 1.68, 1.45], ["Pb", 0.0, 0.01, 3.84], ["Ti", 0.0, -3.29, -2.35], ["Ti", -2.86, 1.65, -2.35]], "0, not settled": [["O", 1.37, -0.82, 1.0], ["O", -1.49, -0.77, 0.98], ["O", -0.07, 1.7, 0.97], ["O", -0.1, -1.49, -1.34], ["O", 1.37, 0.85, -1.35], ["O", -1.44, 0.88, -1.36], ["Pb", -0.01, -0.03, -3.3], ["Pb", -2.78, -1.67, -0.92], ["Pb", -0.03, 3.29, -0.91], ["Pb", 2.91, -1.66, -0.93], ["Pb", -2.84, 1.67, 1.44], ["Pb", 0.04, -3.3, 1.44], ["Pb", 2.98, 1.68, 1.45], ["Pb", 0.02, 0.05, 3.83], ["Ti", 2.84, 1.66, -2.36], ["Ti", -2.88, 1.66, -2.34]]}}}, "notes": {"on all the methods": ["Charges from +1 to −1 were calculated, in a supercell of 60 atoms whose images lie 10.0 Å apart. There, at one mean-value k-point, away from Γ, VASP relaxed 16 defect structures with PBEsol, and then, with r²SCAN, the best at each charge that the defect held. A relaxation stops, often at its first step in the second functional, once it is predicted to gain under 4 meV more in the first or 8 meV in the second (16 after its first step), and that gain is counted. One that runs out of steps may have up to 50 meV left. The size correction (after Kumagai and Oba) uses a static permittivity of 30 to 177 by axis. Of the structures in PBEsol, 4 began from random distortions, at a charge of +1. Where PBEsol left other forms near the best there, the lowest few were relaxed in r²SCAN too. That stage found no clearly lower state that is counted.", "Only the nearest neighbours are listed, so longer bonds may be left out.", "Every value leaves out spin–orbit coupling, which in r²SCAN narrows the host's gap by 0.03 eV (1%). It is strong in the 5d shell of Ta, so any level or spin that involves that shell is less sure.", "The host was relaxed with its symmetry kept. On a coarser k-mesh that both codes took, VASP's gap with the supercell's PAW files differs from our DFT code's in HSE06 by −0.056 eV (−1.4%), and in DD-RSH-CAM by +0.013 eV (+0.3%). The conduction-band bottom is set by our DFT code's gap, so depths below it from VASP's cells would change by as much against VASP's own.", "DD-RSH-CAM's share of exact exchange comes from the electronic permittivity in r²SCAN, and wasn't made self-consistent. Fitted to the screening in the random-phase approximation on r²SCAN's bands, its inverse range is 1.40 Å⁻¹.", "The search can still miss a lower structure. In 91 settled defects of a random sample, twelve further random starting structures at each charge that they held lowered the least energy at some Fermi level by over 0.1 eV in 11, in r²SCAN's first supercell. The median of those falls was 0.4 eV (17% of the gap), and the largest 1.9 eV. Counting unstable charges too, 27 of 424 states fell by over 0.1 eV. This record's values include no such further random structures.", "To scale any error here, 0.1 eV is 2.6% of this crystal's gap in HSE06. The tests and other runs of ours that the methods' notes cite mostly used earlier builds of the programs."], "on r²SCAN": ["Aligned by the mean electrostatic potential, HSE06's valence-band top lies 0.43 eV below r²SCAN's, and its conduction-band bottom 0.46 eV above r²SCAN's, whose gap is 2.99 eV with the supercell's settings. Unless it is said below, a deep level stays put while those edges move, so its depth changes by that edge's shift.", "With r²SCAN, VASP also relaxed the states that are stable or nearly so in a larger supercell, of 130 atoms whose images lie 12.8 Å apart, and corrected them likewise. That changed their energies by +0.03 eV at +1 and −0.03 eV at 0 with the electron trapped. The results include those changes, while the structures and the relaxation that follows a capture are the first cell's. Any other charge takes the change of the nearest one that was repeated without a trapped carrier. Counting from the valence-band top, the first cell alone gave (+1/0) at 3.40 eV. Not all of that is settled.", "It isn't known whether the defect can turn negative.", "At a charge of +1, it has 6 O at 1.91 to 2.14 Å, where Zr had 6 O at 2.01 to 2.21 Å. At a charge of 0 the defect has the localised electron. 83% of its orbital is on one Ti. The Ti's 6 bonds to O, of 1.89 to 2.07 Å, lengthen by between 0.01 and 0.15 Å.", "These energies put the crystal 31 meV per atom above its competing phases of other formulas, so it is taken as level with them, which narrows the chemical potentials' range or fixes them.", "The following capture's numbers are only for information, and aren't settled, since the energy of one of its two charges isn't. At a charge of 0 the defect can capture a hole from the valence-band top, which frees 3.34 eV. The atoms then move, by 3.1 amu^½ Å in mass-weighted distance, and give 0.74 eV to phonons, so the emission peaks at 2.61 eV. Of that relaxation, 0.27 eV is the correction for the cell's size, mostly for the ions' polarisation beyond it. The motion and its forces are only those within the cell. By the forces that set off that motion, the phonons' mean energy is 78 meV, and so the Huang–Rhys factor is 9.4. That makes the band 0.57 eV wide at half its height in the cold, and 0.59 eV at 300 K. The two states' parabolas cross 2.3 eV up, which is the classical barrier to capture without light. Any error in HSE06's gap passes into these energies.", "Where Ta has a partly filled d or f shell, its levels are less sure, since r²SCAN misplaces such a shell. At a charge of −1 the extra electrons spread widely from each of the search's usual starting structures that settled in PBEsol, whose conduction band lies too low. So four distorted starting structures were relaxed again at a k-point where that band lies 0.11 eV higher. None gave a settled structure with those electrons localised in the gap. A DX centre isn't ruled out.", "An electron traps itself beside it by 0.53 eV, and in the perfect crystal by 0.39 eV, so the defect hardly binds it, and the energy and levels at a charge of 0 aren't counted.", "These numbers aren't settled, and are only for information. With the Fermi level at the valence-band top, the formation energy came out at 1.04 eV at a charge of 0. A localised carrier's energy is from an orbital of the distorted cell without it, and moves with its band edge from r²SCAN to HSE06. Counted from the valence-band top, the runs put the level (+1/0) at 3.35 eV.", "O₂ is taken as no richer than at 1000 K and 1 bar, and all else is at 0 K. With the Fermi level less than 2.30 eV above the valence-band top its energy is below zero, so it would form until it had pushed the Fermi level back.", "In such a compound of Pb and Ti, HSE06's gap may be too wide as well as too narrow, and the levels' depths err with it. The edges' error also passes into the formation energies of charged states, and of those with a shallow or localised carrier.", "The chemical potentials rest on energies at 0 K in r²SCAN, by our DFT code, of the elements, the host and any competing phases, each relaxed within its symmetry and searched for lower magnetic states in small cells. Those phases were picked from lists of known and predicted crystals by earlier calculations and learned potentials' estimates, so one may have been missed. Unmeasured cells that seem to be only the host with a little of the guest weren't counted.", "The potentials depend on a compound of which our lists have no measured structure. If it isn't really so stable, the defect would usually cost less."], "on HSE06": ["Our DFT code then relaxed the perfect cell and two of the defect's structures in HSE06, on the same lattice. The perfect cell's atoms moved by up to 0.04 Å, which gained 0.07 eV, and the defect's structures were given the same moves beforehand. The valence-band top and the gap of 3.92 eV are HSE06's by our DFT code for the crystal's own cell, whose atoms were relaxed likewise, but on a k-mesh and with its symmetry kept. That widened the gap by 0.04 eV.", "The study in r²SCAN has these doubts. An electron traps itself beside it by 0.53 eV, and in the perfect crystal by 0.39 eV, so the defect hardly binds it, and the energy and levels at a charge of 0 aren't counted. The hybrid started only from its structures, so a level beside a charge of 0 isn't settled here either.", "At each structure's end our DFT code searched for a lower electronic state, with the net spin free. The atoms were held in that search, so it can miss a state that is lower only once they have moved. For the states that count it found none more than 0.03 eV lower.", "With r²SCAN, VASP also relaxed the states that are stable or nearly so in a larger supercell, of 130 atoms whose images lie 12.8 Å apart, and corrected them likewise. That changed their energies by +0.03 eV at +1 and −0.03 eV at 0. HSE06 wasn't run in that cell, and its energies at those charges are given the same changes. Any other charge takes the change of the nearest one that was repeated without a trapped carrier. Where its own electron is spread and not trapped, that state takes the change of the one without it.", "As the Fermi level rises through the gap, the defect's charge seems to go from +1 to 0. (+1/0) isn't settled, and came out 3.20 eV above the valence-band top and 0.72 eV below the conduction-band bottom. No negative state was found to be stable in the gap (but no starting structure put a second electron into the first one's distortion).", "Counting from the valence-band top, the study from r²SCAN's energies, in HSE06's gap of 3.88 eV on r²SCAN's structure, has (+1/0) at 3.34 eV. That study's energy at a charge of 0 isn't plain r²SCAN's, whose self-interaction tends to spread a carrier. The trapped electron's energy is taken from its orbital, as calculated in the same structure without that carrier. Not all of that study's levels are settled.", "At a charge of +1, it has 6 O at 1.89 to 2.15 Å, where Zr had 6 O at 2.00 to 2.23 Å. At a charge of 0, with one unpaired electron and 83% of the atoms' spin on one Ti, it has 6 O at 1.87 to 2.20 Å, where Zr had 6 O at 2.00 to 2.23 Å.", "The defect's own relaxation in HSE06 gained 0.01 eV at +1 and 0.04 eV at 0. With self-interaction taken out, the study in r²SCAN traps an electron 0.53 eV from the conduction-band bottom, at a charge of 0. Methods can differ by half an eV or more on such a carrier, even on one structure.", "The following capture's numbers are only for information, and aren't settled, since its level isn't. At a charge of 0 the defect can capture a hole from the valence-band top, which frees 3.20 eV. The atoms then move, by 3.2 amu^½ Å in mass-weighted distance, and give 0.87 eV to phonons, so the emission peaks at 2.33 eV. Of that relaxation, 0.25 eV is the correction for the cell's size, mostly for the ions' polarisation beyond it. The motion and its forces are only those within the cell. By the forces that set off that motion, the phonons' mean energy is 78 meV, and so the Huang–Rhys factor is 11. That makes the band 0.61 eV wide at half its height in the cold, and 0.65 eV at 300 K. The two states' parabolas cross 1.6 eV up, which is the classical barrier to capture without light. Any error in HSE06's gap passes into these energies.", "Where Ta has a partly filled d or f shell, its levels are less sure, since its starting structures and spins come from semilocal functionals, and a hybrid too can misplace such a shell. At a charge of −1 the extra electrons spread widely from each of the search's usual starting structures that settled in PBEsol, whose conduction band lies too low. So four distorted starting structures were relaxed again at a k-point where that band lies 0.11 eV higher. None gave a settled structure with those electrons localised in the gap. A DX centre isn't ruled out.", "In such a compound of Pb and Ti, HSE06's gap may be too wide as well as too narrow, and the levels' depths err with it."], "on DD-RSH-CAM": ["Our DFT code then relaxed the perfect cell and two of the defect's structures in DD-RSH-CAM, on the same lattice. The perfect cell's atoms moved by up to 0.06 Å, which gained 0.17 eV, and the defect's structures were given the same moves beforehand. The valence-band top and the gap of 4.42 eV are DD-RSH-CAM's by our DFT code for the crystal's own cell, whose atoms were relaxed likewise, but on a k-mesh and with its symmetry kept. That widened the gap by 0.05 eV. DD-RSH-CAM's share of exact exchange falls from 100% at short range to 16% at long range, which is the inverse of the crystal's electronic permittivity, and is half way between at 0.3 Å. Where a band edge is made of d levels whose shell isn't full, DD-RSH-CAM's gap can be far too wide: by 1 to 3 eV in the monoxides from MnO to NiO (Liu et al., 2020, J. Phys.: Condens. Matter 32, 015502). In our tests it is 0.7 eV too wide in TiO₂, whose shell is empty, and in LiCoO₂, whose cobalt has no moment, it is 6.5 eV where HSE06 gives 4.2.", "The study in r²SCAN has these doubts. An electron traps itself beside it by 0.53 eV, and in the perfect crystal by 0.39 eV, so the defect hardly binds it, and the energy and levels at a charge of 0 aren't counted. The hybrid started only from its structures, so a level beside a charge of 0 isn't settled here either.", "At each structure's end our DFT code searched for a lower electronic state, with the net spin free. The atoms were held in that search, so it can miss a state that is lower only once they have moved. For the states that count it found none more than 0.03 eV lower.", "With r²SCAN, VASP also relaxed the states that are stable or nearly so in a larger supercell, of 130 atoms whose images lie 12.8 Å apart, and corrected them likewise. That changed their energies by +0.03 eV at +1 and −0.03 eV at 0. DD-RSH-CAM wasn't run in that cell, and its energies at those charges are given the same changes. Any other charge takes the change of the nearest one that was repeated without a trapped carrier. Where its own electron is spread and not trapped, that state takes the change of the one without it.", "As the Fermi level rises through the gap, the defect's charge seems to go from +1 to 0. (+1/0) isn't settled, and came out 3.21 eV above the valence-band top and 1.21 eV below the conduction-band bottom. No negative state was found to be stable in the gap (but no starting structure put a second electron into the first one's distortion).", "Counting from the valence-band top, the study from r²SCAN's energies, in HSE06's gap of 3.9 eV, has (+1/0) at 3.34 eV. That puts (+1/0) 0.53 eV below HSE06's conduction-band bottom. That study's energy at a charge of 0 isn't plain r²SCAN's, whose self-interaction tends to spread a carrier. The trapped electron's energy is taken from its orbital, as calculated in the same structure without that carrier. Not all of that study's levels are settled.", "At a charge of +1, it has 6 O at 1.88 to 2.16 Å, where Zr had 6 O at 1.99 to 2.24 Å. At a charge of 0, with one unpaired electron and 85% of the atoms' spin on one Ti, it has 6 O at 1.86 to 2.21 Å, where Zr had 6 O at 1.99 to 2.24 Å.", "The defect's own relaxation in DD-RSH-CAM gained 0.03 eV at +1 and 0.08 eV at 0. With self-interaction taken out, the study in r²SCAN traps an electron 0.53 eV from the conduction-band bottom, at a charge of 0. Methods can differ by half an eV or more on such a carrier, even on one structure.", "The following capture's numbers are only for information, and aren't settled, since its level isn't. At a charge of 0 the defect can capture a hole from the valence-band top, which frees 3.21 eV. The atoms then move, by 3.1 amu^½ Å in mass-weighted distance, and give 0.97 eV to phonons, so the emission peaks at 2.24 eV. Of that relaxation, 0.25 eV is the correction for the cell's size, mostly for the ions' polarisation beyond it. The motion and its forces are only those within the cell. By the forces that set off that motion, the phonons' mean energy is 79 meV, and so the Huang–Rhys factor is 12. That makes the band 0.65 eV wide at half its height in the cold, and 0.68 eV at 300 K. The two states' parabolas cross 1.3 eV up, which is the classical barrier to capture without light. Any error in DD-RSH-CAM's gap passes into these energies.", "Where Ta has a partly filled d or f shell, its levels are less sure, since its starting structures and spins come from semilocal functionals, and a hybrid too can misplace such a shell. At a charge of −1 the extra electrons spread widely from each of the search's usual starting structures that settled in PBEsol, whose conduction band lies too low. So four distorted starting structures were relaxed again at a k-point where that band lies 0.11 eV higher. None gave a settled structure with those electrons localised in the gap. A DX centre isn't ruled out."]}, "run_times": ["HSE06 single point, with a search for lower states, in our DFT code, 2 runs (60 atoms): 162 to 232 s each on 8 vCPUs (AMD EPYC, Intel Xeon).", "HSE06 relaxation, with a search for lower states, in our DFT code, 3 runs (60 atoms): 218 to 1,668 s each on 8 vCPUs (AMD EPYC, Intel Xeon).", "HSE06 band edges of the host in our DFT code (10 atoms): 26 s on 16 vCPUs (AMD EPYC).", "HSE06 relaxation of the host's own cell in our DFT code (10 atoms): 149 s on 8 vCPUs (Intel Xeon).", "HSE06 band edges of the host in our DFT code (10 atoms): 80 s on 8 vCPUs (Intel Xeon).", "DD-RSH-CAM single point, with a search for lower states, in our DFT code, 2 runs (60 atoms): 167 to 562 s each on 8 vCPUs (AMD EPYC).", "DD-RSH-CAM relaxation, with a search for lower states, in our DFT code, 3 runs (60 atoms): 348 to 2,080 s each on 8 vCPUs (AMD EPYC, Intel Xeon).", "DD-RSH-CAM band edges of the host in our DFT code (10 atoms): 46 s on 16 vCPUs (AMD EPYC).", "DD-RSH-CAM relaxation of the host's own cell in our DFT code (10 atoms): 126 s on 8 vCPUs (AMD EPYC).", "DD-RSH-CAM band edges of the host in our DFT code (10 atoms): 94 s on 8 vCPUs (AMD EPYC).", "HSE06 single point of a reference in our DFT code, 2 runs (1 to 2 atoms): 27 to 41 s each on 8 vCPUs (AMD EPYC).", "r²SCAN single point, with a search for lower states, in our DFT code, 3 runs (60 atoms): 37 to 67 s each on 8 vCPUs (AMD EPYC, Intel Xeon).", "r²SCAN single point of a reference in our DFT code, 2 runs (1 to 2 atoms): 4 to 8 s each on 8 vCPUs (AMD EPYC)."]}